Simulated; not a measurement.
{"formula": "Ba2P2Se6", "space_group": "P2_1/c", "property": "point defect", "of": {"defect": "interstitial H"}, "method": {"name": "DD-RSH-CAM supercell at one k-point, with the atoms held where r²SCAN+rVV10 left them after a search in PBEsol, and corrected for its size", "program": "VASP 6.6.1, with our DFT code for the band gap and the permittivities, and pydefect 0.10.1 for the correction", "known_error": "Hydrogen's levels were 0.13 eV from measured ones on average in eight semiconductors, though in wide gaps it came out deep where a shallow state is also seen."}, "notes": ["Charges from +1 to −3 were calculated, in a supercell of 60 atoms whose images lie 10.6 Å apart. There, at one mean-value k-point, away from Γ, VASP relaxed 19 defect structures with PBEsol, and then, with r²SCAN+rVV10, the best at each charge that the defect held. A relaxation stops, often at its first step in the second functional, once it is predicted to gain under 4 meV more in the first or 8 meV in the second, and that gain is counted. One that runs out of steps may have up to 50 meV left. The size correction (after Kumagai and Oba) uses a static permittivity of 8.8 to 10.3 by axis.", "The study in r²SCAN has these doubts. A charge more negative than −1 would be unusual for this defect, and isn't counted. Its last electrons may be trapped on the host's atoms beside it. Whether a charge more negative than −1 is stable isn't known, since that turns on an energy that this method can't give. The hybrid ran only on its structures, so a level beside a charge of −3 isn't settled here either.", "Only its likeliest places were calculated, so a lower one may have been missed. Only the nearest neighbours are listed, so longer bonds may be left out.", "The remaining notes are on the crystal's structure and ground state.", "The gap in r²SCAN+rVV10 is typically 20 to 30% too narrow, by our tests."], "caution": "Some of these results are doubtful; see the notes after them.", "structure": {"cell": {"a": 7.045, "b": 7.857, "c": 12.437, "beta": 123.68}, "sites": [["Ba", "4e", 0.2099, 0.0921, 0.2499], ["P", "4e", 0.1049, 0.6117, 0.0598], ["Se", "4e", 0.1455, 0.2022, 0.9633], ["Se", "4e", 0.2839, 0.7063, 0.9734], ["Se", "4e", 0.3257, 0.5175, 0.2571]], "relaxed_in": "r²SCAN+rVV10", "starting_structure": "a measured one from the Crystallography Open Database"}, "values": {"host_band_gap_eV": 3.62, "stable_charges": [1, -1], "further_charges_may_be_stable": true, "transition_levels": [{"charges": "+1/-1", "above_valence_band_eV": 2.0, "below_conduction_band_eV": 1.61}]}, "ground_state": {"method": "r²SCAN+rVV10", "program": "our DFT code", "energy_above_hull_meV_per_atom": 0, "magnetic_order": "none"}, "notes_on_the_results": {"notes": ["VASP then ran DD-RSH-CAM on five of the defect's structures and on the perfect cell, with the atoms held. Those are the states that were stable in r²SCAN or might become so, and the hybrid hasn't tested any other charge. The valence-band top is the perfect cell's highest level, moved by r²SCAN's step from its k-point to the true top, and the gap of 3.6 eV is DD-RSH-CAM's by our DFT code. DD-RSH-CAM's share of exact exchange falls from 100% at short range to 18% at long range, which is the inverse of the crystal's electronic permittivity, and is half way between at 0.4 Å.", "As the Fermi level rises through the gap, the defect's charge seems to go from +1 to −1, then −3. (+1/−1) lies 2.00 eV above the valence-band top and 1.61 eV below the conduction-band bottom. It takes more than one electron at once (negative U), and there the charge 0 lies 0.45 eV higher. (−1/−3) isn't settled, and came out 3.50 eV above the valence-band top and 0.12 eV below the conduction-band bottom. It takes more than one electron at once (negative U), and there the charge −2 lies 0.27 eV higher.", "Counting from the valence-band top, the study from r²SCAN+rVV10's energies, in HSE06's gap of 3.1 eV, has (+1/−1) at 1.60 eV; (−1/−3) at 3.07 eV. That puts (+1/−1) 1.53 eV and (−1/−3) 0.06 eV below HSE06's conduction-band bottom. Not all of that study's levels are settled.", "At a charge of +1, it has 1 Se at 1.51 Å. At a charge of −1, it has 1 P at 1.44 Å. At a charge of −3, it has 1 Se at 1.50 Å, and 2 Se atoms have moved 0.7 Å off their sites.", "That near the conduction-band bottom, and at so high a charge, (−1/−3) may not lie in the gap at all, given the error of the correction for the cell's size.", "The remaining notes are on the crystal's structure and ground state.", "Learned potentials relaxed some other structures of this formula and put them higher, and DFT didn't calculate them, so one may still be lower."]}, "run_times": {"this_property": ["Our DFT code, r²SCAN DFPT permittivity and Born charges with their ground state (20 atoms, 36 k-points, further k-points of its own for the field's response): 67 s on 16 vCPUs (AMD EPYC).", "Our DFT code, RPA@r²SCAN dielectric matrix at one q-point with its ground state (20 atoms, 2 k-points, 2,389 empty bands, 100 eV screening cutoff): 1.9 min on 16 vCPUs (AMD EPYC).", "Our DFT code, DD-RSH-CAM single point (20 atoms, 24 k-points): 2.8 min on 32 vCPUs (AMD EPYC).", "Our DFT code, DD-RSH-CAM's screened stand-in single point with band energies (20 atoms, 24 k-points, bands at 3 k-points): 3.9 min on 32 vCPUs (AMD EPYC).", "Our DFT code, r²SCAN single point, 2 runs (20 atoms): 11 s (24 k-points) and 58 s (72 k-points) on 4 vCPUs (Intel Xeon).", "Our DFT code, r²SCAN single point with band energies, 2 runs (20 atoms, 24 k-points): 19 s (bands at 65 k-points) and 27 s (bands at 55 k-points) on 16 vCPUs (AMD EPYC).", "Our DFT code, r²SCAN single point with band energies, 2 runs (20 atoms): 26 s (24 k-points, bands at 15 k-points) and 27 s (36 k-points, bands at 4 k-points) on 4 vCPUs.", "Our DFT code, HSE06 single point with band energies (20 atoms, 24 k-points, bands at 3 k-points): 3.5 min on 32 vCPUs (AMD EPYC).", "Our DFT code, r²SCAN DFPT Γ-point phonons, permittivity and Born charges with their ground state (20 atoms, 36 k-points, further k-points of its own for the field's response): 2.4 min on 16 vCPUs (AMD EPYC).", "pydefect, finite-size charge corrections, 25 runs: 2 to 3 s each on 4 vCPUs (AMD EPYC), summing to 59 s.", "Its runs, timed or not, include those on the perfect crystal, and the semilocal search for the defect's structures."]}}